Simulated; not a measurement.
{"material": "amorphous As₁₉P₁₅Sb₁₀Te₅₆", "family": "selector and phase-change alloys", "design": {"base": "Te", "second": "Sb", "second_percent": 10, "third": "P", "third_percent": 15, "fourth": "As", "fourth_percent": 19}, "nominal_atomic_percent": {"As": 19.0, "P": 15.0, "Sb": 10.0, "Te": 56.0}, "method": "One cell of this glass, which learned potentials quenched from the melt and DFT then relaxed. One cell's values scatter about the glass's. The melts were cooled under a load, which was chosen to bring six trial glasses near their measured densities. So fast a quench leaves more disorder than a real glass has, and the composition may really crystallise or unmix. VASP then calculated the cells in r²SCAN+rVV10 at one k-point, without spin. A cell counts as relaxed if no force is over 0.15 eV/Å. A learned potential proposes how the ions follow a strain or a field, and directions in which it slides are pinned. That can leave one cell's modulus a fifth too high. The moduli are Voigt's averages, an upper bound. Neighbours are counted within 0.4 Å of the sum of their covalent radii but not across four-membered rings, and their means are over the atoms. The mean bond length averages each kind of bond's median. The formation energy is from the elements' crystals and molecules, whose runs had their own cutoff and k-meshes, with no correction. The electrons' responses are plain r²SCAN's. The spectrum is of independent electrons on a finer mesh, with the empty bands raised by HSE06's shift. Tauc's line is fitted where α is 100,000 to 400,000 per cm. The index is at 1550 nm, from that spectrum alone. The index leaves out the defects' absorption, below the Tauc gap or under 0.25 eV in r²SCAN. A nearly gapless cell's index can be a fifth from the others'.", "check_against_measurements": {"summary": "Against measurements on chalcogenide films and glasses, this method's mean error, and its root-mean-square error in a change, were: density 3% low and 4% (32 cases, and 1 with no value); Young's modulus 14% low and 20% (32 cases); index 7% high and 11% (18 cases); dielectric constant κ 4% high and 24% (8 cases, and 2 with no value); Tauc gap 22% low and 29% (27 cases). Over amorphous materials of all sorts, they were 1% high and 2% for 50 bond lengths, and 1% high and 13% for 53 coordination numbers. Between like materials the Tauc gap did no better than predicting no change. There were too few cases to judge dielectric constant κ. No formation energy or thermal conductivity was compared.", "properties": {"density": {"bar": "met", "least_change_taken_as_resolved": "10%"}, "Young's modulus": {"bar": "missed, with an error in a change of 20%, against a bar of 13% and 44% for predicting no change", "least_change_taken_as_resolved": "22%"}, "refractive index": {"bar": "missed, with an error in a change of 11%, against a bar of 3.5% and 22% for predicting no change", "least_change_taken_as_resolved": "13%"}, "mean bond length": {"bar": "missed, with an error in a change of 2.7% among films, against a bar of 2% and 22% for predicting no change", "least_change_taken_as_resolved": "4%"}, "mean coordination number": {"bar": "missed, with an error in a change of 13% (15% among films), against a bar of 10% and 69% for predicting no change", "least_change_taken_as_resolved": "17%"}}, "failed": {"Tauc gap, between like materials": "an error in a change of 29%, against a bar of 9% and 24% for predicting no change"}}, "atoms_in_the_cell": {"As": 19, "P": 15, "Sb": 10, "Te": 56}, "density_g_per_cm3": 5.328, "youngs_modulus_gpa": 17.311, "mean_coordination": 2.56, "mean_bond_length_angstrom": 2.672, "formation_energy_ev_per_atom": 0.097, "bulk_modulus_gpa": 13.533, "shear_modulus_gpa": 6.726, "failures": [], "structure_from_the_learned_potential": {"cubic_cell_side_angstrom": 14.539, "positions_angstrom": {"As": [[9.119, 8.045, 13.519], [3.938, 12.993, 7.413], [4.088, 11.13, 0.659], [13.248, 0.906, 1.795], [0.003, 11.704, 8.995], [3.404, 9.665, 6.365], [2.865, 11.449, 2.779], [11.186, 6.1, 10.47], [12.863, 8.379, 13.835], [8.599, 4.185, 8.23], [6.263, 10.846, 1.75], [10.596, 11.658, 9.033], [11.052, 6.852, 0.067], [0.113, 14.161, 9.246], [11.422, 12.774, 11.121], [14.244, 2.502, 6.422], [14.285, 5.886, 4.544], [7.812, 12.896, 11.294], [0.303, 3.462, 4.238]], "P": [[9.559, 0.67, 8.671], [2.991, 5.076, 4.798], [13.757, 5.516, 12.398], [11.559, 5.443, 12.744], [0.837, 6.563, 2.568], [14.069, 5.52, 1.108], [0.07, 6.834, 13.931], [9.135, 13.176, 7.981], [11.773, 0.713, 8.407], [13.451, 6.911, 10.727], [2.042, 8.434, 4.873], [7.209, 12.869, 8.973], [12.653, 0.12, 10.422], [2.83, 5.591, 2.624], [1.63, 6.462, 5.844]], "Sb": [[7.211, 7.162, 10.198], [14.02, 2.479, 12.716], [4.249, 7.811, 2.821], [3.801, 14.035, 2.923], [4.115, 2.576, 0.068], [6.085, 3.638, 7.48], [6.851, 4.533, 3.281], [5.636, 3.464, 11.356], [4.771, 10.568, 10.454], [11.051, 11.059, 1.841]], "Te": [[2.275, 5.378, 11.665], [13.723, 14.273, 13.388], [7.193, 2.044, 4.961], [0.796, 12.343, 1.285], [12.511, 12.241, 7.351], [13.243, 13.273, 3.399], [9.648, 3.069, 5.987], [2.611, 2.414, 11.562], [11.195, 7.778, 7.536], [1.746, 8.621, 11.636], [4.62, 5.226, 13.761], [8.288, 8.368, 3.817], [5.114, 6.253, 5.474], [9.174, 0.626, 11.198], [6.952, 10.405, 8.486], [6.692, 1.523, 13.658], [1.68, 3.051, 8.096], [5.513, 13.765, 12.236], [3.109, 8.708, 0.366], [11.014, 8.436, 2.825], [12.064, 3.026, 9.479], [8.333, 6.603, 7.279], [2.277, 0.039, 0.458], [9.277, 1.476, 2.437], [2.094, 11.433, 12.107], [11.237, 3.054, 13.451], [6.433, 13.419, 1.755], [10.059, 8.462, 11.053], [9.006, 11.985, 4.007], [5.835, 1.421, 9.19], [4.847, 5.511, 9.406], [14.253, 9.409, 5.065], [0.787, 3.363, 0.609], [5.379, 10.376, 4.33], [12.341, 2.779, 3.51], [1.38, 0.278, 4.885], [1.944, 11.88, 6.097], [0.683, 5.705, 9.233], [2.981, 8.79, 9.069], [6.765, 7.069, 1.562], [12.527, 4.498, 7.182], [13.305, 10.947, 11.175], [9.821, 9.994, 5.977], [8.172, 4.957, 11.645], [5.791, 8.656, 12.281], [9.466, 5.635, 4.547], [11.006, 0.229, 0.524], [13.871, 8.681, 7.711], [4.598, 2.646, 2.864], [8.321, 3.658, 0.89], [10.663, 14.083, 4.658], [13.622, 9.451, 1.56], [3.432, 1.024, 6.67], [9.556, 10.616, 14.032], [2.225, 14.064, 10.788], [5.637, 13.163, 5.429]]}}, "structure_relaxed_by_dft": {"cubic_cell_side_angstrom": 14.728, "positions_angstrom": {"As": [[9.516, 8.164, 13.832], [4.26, 12.89, 7.646], [4.141, 11.344, 0.864], [13.242, 0.991, 1.928], [14.57, 11.706, 9.102], [3.336, 9.585, 6.674], [2.946, 11.728, 2.969], [11.454, 6.138, 10.677], [13.252, 8.304, 13.785], [8.006, 4.38, 8.132], [6.336, 11.076, 1.986], [10.764, 11.901, 9.267], [11.468, 6.97, 0.184], [0.221, 14.119, 9.41], [11.616, 13.12, 11.284], [14.029, 2.415, 6.42], [14.305, 5.992, 4.525], [8.195, 12.955, 11.186], [0.059, 3.523, 4.313]], "P": [[9.833, 0.654, 8.734], [2.766, 5.096, 4.645], [14.13, 5.364, 12.503], [11.912, 5.47, 12.921], [0.627, 6.683, 2.512], [14.254, 5.52, 0.995], [0.268, 6.72, 14.017], [9.37, 13.337, 8.029], [12.033, 0.849, 8.684], [13.823, 6.646, 10.735], [1.882, 8.571, 5.075], [7.395, 13.107, 8.983], [13.012, 0.128, 10.553], [2.661, 5.794, 2.534], [1.496, 6.495, 5.796]], "Sb": [[7.7, 7.472, 10.427], [14.222, 2.273, 12.957], [4.184, 7.898, 2.786], [3.93, 14.27, 3.109], [3.863, 2.864, 14.602], [5.649, 3.371, 7.355], [6.638, 4.428, 3.274], [5.984, 3.854, 11.507], [5.036, 10.78, 10.766], [11.549, 11.417, 1.574]], "Te": [[2.487, 5.367, 11.611], [13.752, 14.354, 13.916], [6.985, 1.776, 5.317], [0.908, 12.862, 1.723], [12.613, 12.548, 7.522], [13.4, 13.733, 3.784], [9.499, 3.053, 6.193], [3.049, 2.687, 11.327], [11.115, 7.883, 7.588], [1.342, 9.228, 11.239], [4.321, 5.656, 13.776], [9.096, 8.604, 3.869], [5.043, 5.947, 5.383], [9.07, 0.75, 11.197], [7.147, 10.61, 8.731], [6.611, 1.86, 13.843], [1.003, 2.976, 8.382], [5.882, 13.078, 12.375], [3.213, 8.93, 0.339], [11.657, 8.778, 2.585], [11.749, 3.208, 9.691], [8.092, 6.663, 6.795], [2.543, 0.132, 0.5], [9.275, 1.617, 2.508], [2.357, 11.499, 12.579], [11.523, 3.066, 13.559], [6.497, 13.671, 1.94], [10.492, 8.571, 11.403], [9.396, 12.212, 3.787], [6.196, 1.601, 9.617], [5.413, 5.805, 9.358], [14.35, 9.593, 5.253], [0.78, 3.295, 0.696], [5.755, 10.526, 4.581], [12.302, 3.116, 3.405], [1.448, 0.36, 5.563], [2.105, 11.932, 6.447], [0.464, 5.679, 8.828], [3.112, 8.523, 9.187], [6.439, 6.706, 1.5], [12.113, 4.378, 7.21], [13.358, 11.194, 11.383], [10.186, 10.171, 5.952], [8.499, 5.295, 12.061], [6.152, 8.731, 12.426], [9.565, 5.567, 4.66], [11.037, 0.253, 0.692], [13.752, 8.785, 7.851], [4.382, 2.792, 2.63], [8.28, 3.482, 0.62], [10.754, 14.397, 4.731], [14.131, 9.992, 0.847], [3.431, 0.696, 7.533], [9.776, 10.822, 14.178], [2.353, 13.81, 10.926], [5.936, 13.157, 5.582]]}}, "run_times": ["melt and quench on a learned NEP in LAMMPS, and an anneal on PET-MAD-S 1.6, 6 runs (100 atoms): 841 to 1,252 s each on 4 vCPUs (AMD EPYC).", "r²SCAN+rVV10 relaxation in VASP, 6 runs (100 atoms): 1,027 to 2,634 s each on 16 vCPUs (AMD EPYC).", "r²SCAN response to a field in VASP, with no result, 2 runs: 106 to 112 s each on 16 vCPUs (AMD EPYC).", "r²SCAN+rVV10 elastic constants in VASP, 6 runs (100 atoms): 1,268 to 1,804 s each on 16 vCPUs (AMD EPYC, Intel Xeon).", "HSE06 levels in VASP, 4 runs (100 atoms): 197 to 233 s each on 16 vCPUs (AMD EPYC, Intel Xeon).", "r²SCAN optical spectrum in VASP, 4 runs (100 atoms): 776 to 1,381 s each on 16 vCPUs (AMD EPYC).", "r²SCAN response to a field in VASP, 2 runs (100 atoms): 2,810 to 6,985 s each on 16 vCPUs (AMD EPYC).", "r²SCAN+rVV10 force constants in VASP, 2 runs (100 atoms): 630 to 753 s each on 16 vCPUs (AMD EPYC, Intel Xeon)."]}